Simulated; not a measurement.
{"formula": "Ba7Al13", "space_group": "P-3m1", "property": "electron–phonon coupling and superconductivity", "method": {"name": "An attempt at harmonic phonons and their coupling to the electrons by linear response in r²SCAN, without spin–orbit coupling", "program": "dft", "known_error": "In our tests, several metals that have been made had an imaginary phonon in PBEsol, and of the 48 that didn't, three had one in r²SCAN."}, "values": {"electron_phonon_coupling_lambda": null, "superconducting_temperature_K": null}, "structure": {"cell": {"a": 6.039, "c": 17.274}, "sites": [["Ba", "1a", 0, 0, 0], ["Ba", "2c", 0, 0, 0.3929], ["Ba", "2d", "1/3", "2/3", 0.1084], ["Ba", "2d", "1/3", "2/3", 0.322], ["Al", "2d", "1/3", "2/3", 0.6538], ["Al", "2d", "1/3", "2/3", 0.9009], ["Al", "3f", 0.5, 0, 0.5], ["Al", "6i", 0.1616, 0.8384, 0.784]], "relaxed_in": "r²SCAN", "starting_structure": "a calculated one from the Materials Project"}, "ground_state": {"method": "r²SCAN", "program": "dft", "energy_above_hull_meV_per_atom": 30, "magnetic_order": "none"}, "notes_on_the_results": {"notes": ["No value is given. In r²SCAN it has an imaginary harmonic phonon, of 3.4i meV at q = (0.33, 0, 0) in the reciprocal axes of the cell that is given, but the energy's curvature along that mode is only −0.074 eV/Å². That is small enough to be an error of the meshes or the functional. In that phonon, Al has 99% of the atoms' mean square displacement. That displacement is 79% in the plane of a and b and 21% along c. Of the mean square motion between Al and its nearest neighbours (Al), 41% is along the bonds and the rest across them. There were 2 runs, in which the phonons' mesh, the k-points and the Fermi surface's mesh stood for supercells of the following widths. At 12, 36 and 97 Å, a calculated phonon was imaginary, at 2.0i meV. At 17, 35 and 104 Å, a calculated phonon was imaginary, at 3.4i meV. No larger mesh was tried, by our limits on a calculation's memory and time."]}, "run_times": {"this_property": ["r²SCAN single point (20 atoms, 36 k-points): 11 s on 4 vCPUs (AMD EPYC).", "r²SCAN single point (20 atoms, 192 k-points): 8 s on 16 vCPUs (AMD EPYC).", "r²SCAN relaxation (20 atoms, 72 k-points, 2 steps): 7 s on 16 vCPUs (AMD EPYC).", "r²SCAN DFPT electron–phonon coupling with its ground state, Boltzmann resistivity and Eliashberg equations, completed despite an imaginary phonon (20 atoms, 108 k-points, 4-point q-mesh, 2,048-point fine k- and q-mesh): 56 min on 60 vCPUs (Intel Xeon).", "r²SCAN DFPT electron–phonon coupling with its ground state, Boltzmann resistivity and Eliashberg equations, stopped early after an imaginary phonon (20 atoms, 72 k-points, 9-point q-mesh): 3.3 min on 60 vCPUs (Intel Xeon).", "Together these used 59 vCPU-hours."]}}